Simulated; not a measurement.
{"material": "amorphous Sn₇₀Ga₂₅Ge₅ oxide", "family": "amorphous oxide semiconductors", "design": {"base": "Sn", "second": "Ga", "second_percent": 25, "third": "Ge", "third_percent": 5, "fourth": null, "fourth_percent": 0}, "nominal_atomic_percent": {"Ga": 8.7, "Ge": 1.74, "O": 65.22, "Sn": 24.35}, "method": "The learned potential PET-MAD-S 1.6 cooled 6 melts of about 99 atoms (starting temperature 3300 to 3900 K) at 72 to 86 K/ps, with its pressure corrected to DFT's, to 45% of their starting temperature, and then to 300 K in a few ps. r²SCAN+rVV10 then relaxed each glass's atoms and volume at 0 K. Springs kept the hot anions from pairing. So fast a quench leaves more disorder than a real glass has, and the composition may really crystallise or unmix. VASP then calculated the cells in r²SCAN+rVV10 at one k-point, without spin. A cell counts as relaxed if no force is over 0.15 eV/Å. A learned potential proposes how the ions follow a strain or a field, and directions in which it slides are pinned. That can leave one cell's modulus a fifth too high. The moduli are Voigt's averages, an upper bound. Neighbours are counted within 1.32 times the cation's usual distance to its three nearest anions, and their means are over the cations. The mean bond length averages each kind of bond's median. The formation energy is from the elements' crystals and molecules, whose runs had their own cutoff and k-meshes, with no correction. The electrons' responses are plain r²SCAN's. ε∞ is from our DFT code, by perturbation theory on a 3×3×3 mesh, with the cells as VASP had relaxed them. The ions' part of κ is VASP's, with Born charges from a finite field at one k-point. The spectrum is VASP's, of independent electrons on a 3×3×3 mesh, with the empty bands raised by HSE06's shift. Tauc's line is fitted where α is 30,000 to 200,000 per cm, and no gap is given where it ends well below the cells' lowest transitions. The index is at 633 nm, from our DFT code's ε∞, with that spectrum's dispersion.", "check_against_measurements": {"summary": "Against measurements on dense films and bulk glasses of oxides and oxynitrides, this method's mean error, and its root-mean-square error in a change, were: density 1% low and 5% (45 cases); Young's modulus 18% low and 21% (29 cases); index 1% high and 3% (34 cases); dielectric constant κ 3% low and 37% (76 cases); Tauc gap 13% low and 23% (31 cases, and 1 with no value). Over amorphous materials of all sorts, they were 1% high and 2% for 50 bond lengths, and 1% high and 13% for 53 coordination numbers. No formation energy or thermal conductivity was compared. Those cases had ε∞ from VASP's finite field at one k-point, so the index and κ with our DFT code's ε∞ haven't been compared with measurements.", "properties": {"density": {"bar": "met", "least_change_taken_as_resolved": "12%"}, "Young's modulus": {"bar": "missed, with an error in a change of 21% (23% among films), against a bar of 11% and 64% for predicting no change", "least_change_taken_as_resolved": "26%"}, "refractive index": {"bar": "missed, with an error in a change of 4.1% among films, against a bar of 3.5% and 19% for predicting no change", "least_change_taken_as_resolved": "7%"}, "dielectric constant κ": {"bar": "missed, with an error in a change of 37% (45% among films), against a bar of 15% and 90% for predicting no change", "least_change_taken_as_resolved": "57%"}, "mean bond length": {"bar": "missed, with an error in a change of 2.7% among films, against a bar of 2% and 22% for predicting no change", "least_change_taken_as_resolved": "4%"}, "mean coordination number": {"bar": "missed, with an error in a change of 13% (15% among films), against a bar of 10% and 69% for predicting no change", "least_change_taken_as_resolved": "17%"}}}, "density_g_per_cm3": {"mean": 6.203, "standard_error": 0.065, "cells": 6}, "youngs_modulus_gpa": {"mean": 133.37, "standard_error": 5.578, "cells": 6}, "refractive_index": {"mean": 2.062, "standard_error": 0.016, "cells": 4}, "static_dielectric_constant": {"mean": 13.419, "standard_error": 0.336, "cells": 4}, "tauc_gap_ev": {"mean": 2.525, "standard_error": 0.052, "cells": 4}, "mean_coordination": {"mean": 5.604, "standard_error": 0.035, "cells": 6}, "mean_bond_length_angstrom": {"mean": 2.025, "standard_error": 0.003, "cells": 6}, "formation_energy_ev_per_atom": {"mean": -1.792, "standard_error": 0.008, "cells": 6}, "reuss_lower_bound_on_youngs_modulus_gpa": 125.47, "neighbours": {"Ga": {"O": {"number": 4.846, "median_distance_angstrom": 1.914}}, "Ge": {"O": {"number": 4.7, "median_distance_angstrom": 1.816}}, "O": {"Ga": {"number": 0.649, "median_distance_angstrom": 1.914}, "Ge": {"number": 0.121, "median_distance_angstrom": 1.816}, "Sn": {"number": 2.219, "median_distance_angstrom": 2.069}}, "Sn": {"O": {"number": 5.938, "median_distance_angstrom": 2.069}}}, "spectrum": {"note": "Near and below the gap it includes the defect states that so fast a quench leaves.", "photon_energy_ev": [1.5, 2.0, 2.5, 3.0, 3.5, 4.0, 4.5, 5.0, 5.5], "epsilon_2": [0.0, 0.001, 0.027, 0.134, 0.361, 0.713, 1.022, 1.212, 1.46]}, "notes_on_the_results": {"remarks": ["HSE06's highest filled and lowest empty levels at Γ, which may be a defect's, lie 2.46, 2.37, 2.51, 2.09 eV apart in the cells. It puts the six levels on each side of the gap 1.14 eV further apart, on average, than r²SCAN does.", "Tauc's line is fitted to the cells' mean r²SCAN spectrum of independent electrons, raised by that much, where α is 30,000 to 200,000 cm⁻¹. α first reaches 10,000 cm⁻¹ at 3.05 eV and 100,000 cm⁻¹ at 4.45 eV.", "The cells' own indices are 2.058, 2.077, 2.019, 2.094, and those cells' mean density is 6.131 g/cm³."]}, "run_times": ["r²SCAN response to a field in our DFT code, 4 runs (98 to 103 atoms): 26 to 31 s each on one H100."]}